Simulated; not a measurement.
{"formula": "Li2Ge4O9", "space_group": "Pca2_1", "property": "spontaneous polarisation and its reversal", "method": {"name": "r²SCAN, by the Berry phase along a path from a relaxed non-polar structure, at 0 K", "program": "The DFT code, with our own scripts for that structure, the path, the branch and the barrier", "known_error": "In our tests on 22 ferroelectric phases, the polarisation at 0 K was typically 28% from the one measured at finite temperature and usually too high, by half or more in all five with barriers under 5 meV per atom. At worst it was 6.6 times the measured one in SrBi₂Ta₂O₉ and 3.5 times in Sn₂P₂S₆, or 1.9 and 2.3 times other published values, which we took up only after seeing those misses. No measurement tests the barrier or the field."}, "notes": ["The polarisation is the change from the reference, a non-polar structure halfway to the reversed crystal, on the one branch that the Berry phase follows over 8 points of a path from there to the crystal, which are interpolated and not relaxed. It is the charge that this route carries, and one that moves other atoms, or turns whole molecules, can give another size or the opposite sign.", "The reference was relaxed with its symmetry held, and is given with its own axes, origin and order of sites.", "The reference is the top of the path. Another route could be easier.", "The ideal field comes from the path's steepest slope of the energy against the polarisation, with the whole crystal turning over at once. Real crystals switch at far lower fields, by moving the walls between domains, if they don't break down first.", "Of four far references that were found, DFT was given only the one that a learned potential, PET-OMat, chose after relaxing each itself. No value here is the potential's.", "References were sought only in the crystal's primitive cell. An antipolar order that needs a larger cell wasn't tried, and could lie far lower, even below the crystal.", "The remaining notes are on the crystal's structure and ground state.", "The gap in r²SCAN is typically 20 to 30% too narrow, by our tests."], "caution": "Some of these results are doubtful; see the notes after them.", "structure": {"cell": {"a": 15.888, "b": 4.634, "c": 9.321}, "sites": [["Li", "4a", 0.0193, 0.0919, 0], ["Li", "4a", 0.2342, 0.9423, 0.1918], ["Ge", "4a", 0.0942, 0.4754, 0.6705], ["Ge", "4a", 0.0985, 0.4985, 0.2507], ["Ge", "4a", 0.1562, 0.9819, 0.4608], ["Ge", "4a", 0.204, 0.4872, 0.9595], ["O", "4a", 0.0043, 0.3424, 0.184], ["O", "4a", 0.0693, 0.7541, 0.3785], ["O", "4a", 0.071, 0.1987, 0.5487], ["O", "4a", 0.1253, 0.343, 0.8424], ["O", "4a", 0.1453, 0.667, 0.0974], ["O", "4a", 0.1611, 0.2063, 0.2957], ["O", "4a", 0.1649, 0.7435, 0.6219], ["O", "4a", 0.2366, 0.744, 0.3697], ["O", "4a", 0.2419, 0.2069, 0.5427]], "relaxed_in": "r²SCAN", "starting_structure": "a measured one from the Crystallography Open Database"}, "values": {"spontaneous_polarisation_μC_per_cm2": 3.8, "switching_barrier_upper_bound_meV_per_atom": 6.2, "polar_well_depth_upper_bound_meV_per_atom": 6.2, "ideal_switching_field_upper_bound_MV_per_cm": 35.9, "its_components_along_the_axes_μC_per_cm2": {"c": 3.8}, "quanta_between_branches_μC_per_cm2": {"c": 21.8}, "shifts_along_the_polarisation_Å": {"Li1": 0.38, "Li2": -0.16, "Ge1": 0.01, "Ge2": 0.02, "Ge3": 0.02, "Ge4": 0.0, "O1": -0.23, "O2": 0.04, "O3": 0.05, "O4": 0.1, "O5": 0.1, "O6": -0.01, "O7": 0.01, "O8": -0.02, "O9": -0.03}, "reference_band_gap_eV": 3.69, "reference_energy_above_the_crystal_meV_per_atom": 6.2, "reference_structure": {"space_group": "Pcca", "cell": {"a": 9.341, "b": 4.62, "c": 15.805}, "sites": [["Li", "4a", 0, 0, 0], ["Li", "4d", 0.25, 0, 0.2246], ["Ge", "4d", 0.25, 0, 0.4055], ["Ge", "4e", 0.25, 0.5, 0.0461], ["Ge", "8f", 0.04, 0.488, 0.346], ["O", "4c", 0, 0.667, 0.25], ["O", "8f", 0.088, 0.2337, 0.9139], ["O", "8f", 0.1226, 0.331, 0.1151], ["O", "8f", 0.1628, 0.2315, 0.4891], ["O", "8f", 0.1654, 0.2221, 0.3191]]}}, "ground_state": {"method": "r²SCAN", "program": "dft", "energy_above_hull_meV_per_atom": 17, "magnetic_order": "none"}, "notes_on_the_results": {"notes": ["The shifts of the crystal's sites run from the reference to the crystal, and are measured from the mean of the O atoms. The largest shift in any direction is 0.58 Å, of Li.", "The path has a gap at every point that was calculated.", "The search went on to far references, which take a large shear, or a shift of over 1.2 Å for some atom or 0.56 Å as a root mean square. Their paths' values are printed only for comparison, since a real crystal may well not switch by so long a route.", "A far one, in space group Pbcm, lies 343 meV per atom above the crystal. Its unrelaxed path's barrier is 427 meV per atom, and it carries 3.8 μC/cm²."]}, "run_times": {"this_property": ["r²SCAN relaxation, 3 runs (60 atoms): from 12 s (24 k-points, 2 steps) to 43 s (16 k-points, 14 steps) on 16 vCPUs, summing to 72 s.", "r²SCAN single point, 2 runs (60 atoms, 60 k-points): 31 to 44 s each on 16 vCPUs (Intel Xeon).", "r²SCAN single point with band energies, 4 runs (60 atoms): from 18 s (16 k-points, bands at 45 k-points) to 85 s (36 k-points, bands at 19 k-points) on 16 vCPUs, summing to 2.8 min.", "r²SCAN single point with Berry-phase polarisation, 18 runs (60 atoms, 36 k-points): 13 to 40 s each on 16 vCPUs, summing to 6.9 min.", "The learned potential PET-OMat, screening of polarisation-switching paths (60 atoms, 4 paths): 94 s on 4 vCPUs (AMD EPYC).", "Together these used 3.3 vCPU-hours."]}}